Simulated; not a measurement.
{"film": "amorphous In–Ga oxide (In:Ga = 3:1)", "defect": "one added H", "method": "Plane-wave PAW DFT in VASP 6.6.1, with the potentials In_d, Ga_d_GW, Zn, O and H, at 450 eV, in a periodic amorphous cell of about 72 metal atoms, made self-consistent at the one k-point (¼, ¼, ¼). Each run begins with a rough one in PBEsol, which in a charged cell gives a BRMIX warning, as it starts from neutral atoms. Every run is a single point at a structure that r²SCAN relaxed in our DFT code, in a cell that a learned potential had quenched. A defect's structure is a minimum from a search about one site. It needn't be the lowest there, nor its charge the stable one. The cell has one defect for about 100 O, and a uniform background cancels any charge. Its O are matched to the perfect film's by the least movement, which also names any vacant site, and a distance from the defect is from the nearest of that site and its H. r²SCAN and LAK are meta-GGAs, and HSE06 is a screened hybrid. A shift is a core electron's binding energy, as XPS sees it, less its element's mean in the perfect cell. An initial-state shift has no hole, and is that of the depth of r²SCAN's 1s level, for the metals too. A shift with the hole comes from the cost in total energy of taking an electron from one atom's O 1s, In 3d, Ga 2p or Zn 2p shell and out of the cell, while the valence electrons relax, without spin, and the atoms and the other core electrons are held. That cost less the 1s level's depth is set against its mean over eight O, or two atoms of that metal, drawn at random from the perfect cell, and the difference is added to the initial-state shift. A defect's cell is aligned with the perfect one on the levels of the half of the atoms that lie furthest from the defect. The atoms described are any hydroxyl's O, the nearest metal to any H on metal and, where electrons are trapped, the nearby metal or pair of metals whose spheres gain most s electrons in r²SCAN. Beside an H, those must also match the metals that hold the electrons in our DFT code. If that leaves no O or no metal, the most changed one is added, which is that within 4 Å whose 1s level the defect moves most, up or down. In, Ga and Zn count as bonded to O within 2.65, 2.35 and 2.5 Å, and to H within 2.45, 2.2 and 2.25, and H to O within 1.3.", "film's_making": "The film is modelled by 8 cubic, periodic and stoichiometric cells of 180 atoms, with no surface and no hydrogen of their own. A learned potential cooled each from a melt, at 10 K/ps from 1,900 to 700 K, at no pressure. r²SCAN relaxed the cells to zero pressure, though a cube keeps a shear stress of about 1 GPa, and aged them: it put a vacancy (neutral, and +2) or a proton at each O, or a hydride beside each metal atom, relaxed, undid that and relaxed again, and kept any form that was over 0.04 eV lower with no O–O or metal–metal bond. A wider search can still find lower ones. A sputtered or ALD film isn't made so, and its structure may differ.", "known_errors": "An initial-state shift can have the wrong sign beside a defect: in our first 450 or so defects, r²SCAN's hole added 0.4 to 1.0 eV at a hydroxyl, and took 0.3 to 1.0 eV from a metal with trapped electrons, 0.2 ± 0.1 from a hydride's metal and 0.1 ± 0.2 from an O beside a vacancy. Beside a charged defect that was alone, with no free carriers, the shifts would be roughly 0.2 eV higher for each positive charge and lower for each negative one, which can be 100% of them, and that isn't added. The few drawn atoms leave the zero of the shifts with a hole unsure by about 0.04 eV, or 8% of a shift of 0.5 eV. In five defects' cells, a cutoff of 600 eV or four k-points moved r²SCAN's shifts by at most 0.01 eV, or 2% of their mean size. Between gases, such shifts were within about 5% of those of PySCF with all electrons, though each metal had only two or three gases. No larger cell was tried, and no second code has repeated a film.", "lab_check": "Against hydroxyls' measured O 1s shifts in eight crystalline hydroxides and oxyhydroxides, r²SCAN's were 14% (0.16 eV) off on average, mostly too small, which passes our bar of 25%. LAK's and HSE06's were 12% off. In amorphous InGaZnO₄, ZnGa₂O₄ and ZnAl₂O₄, seven separations of O 1s from a metal's line, less the same in that metal's own oxide, were 92% (0.23 eV) off in r²SCAN, which misses that bar, though the sources themselves scatter by 0.1 to 0.3 eV. The shifts of metal–metal bonds in GaSe and InSe had the right sign and were 33% too small, but are too few for a test. No shift at a vacancy or a hydride was checked.", "series": "XPS shifts: added H atoms in amorphous In–Ga oxide (In:Ga = 3:1)", "cell": {"name": "cell 2, site 74", "atoms_with_no_defect": "In54 Ga18 O108", "side_Å": 13.36, "film's_density_g/cm³": 6.51}, "charge": "−1", "hydrogen_is": "H on metal", "atoms_within_4_Å_of_the_defect_or_described_below,_by_their_numbers_in_this_cell,_xyz_in_Å": "H 180: 0.00 0.00 0.00; In 39: 0.80 1.66 -0.44; In 7: 0.33 -0.21 1.93; O 111: 1.27 -1.78 1.00; O 74: -0.29 1.91 1.63; O 122: -1.15 2.05 -1.20; O 87: -2.48 -0.89 -0.82; O 75: 2.62 0.82 0.41; O 112: 2.25 -1.36 -1.77; In 18: -1.92 0.28 -2.56; O 154: 1.61 1.49 -2.36; In 13: 3.07 -1.36 0.18; O 82: -1.22 -2.84 1.32; In 21: -2.00 2.80 0.63; O 100: -0.47 -1.48 -3.27; O 90: -1.09 -0.80 3.38; In 53: -2.19 -2.98 -0.41; Ga 68: -3.74 -0.21 0.34; Ga 62: 1.09 -2.38 -2.71; O 102: 1.48 0.58 3.51; O 165: 1.51 3.69 -0.22", "about_this_form": ["This form came from a search for H on metal, which usually isn't the lowest at this charge: in r²SCAN a hydroxyl beside a metal–metal bond is often lower."], "atoms": [{"line": "O 1s of atom 111", "is": "the most changed O within 4 Å", "neighbours_(and_how_many_O_each_metal_has)": "In at 2.02 Å (6 O), In at 2.04 Å (5 O), In at 2.06 Å (4 O)", "from_the_defect_Å": 2.4, "in_the_perfect_film": "In at 2.01 Å (4 O), In at 2.08 Å (6 O), In at 2.11 Å (5 O)", "moved_from_there_Å": 0.26, "initial-state_shift_in_r²SCAN_eV": -0.65, "of_which_the_change_from_the_perfect_film_eV": -0.72, "shift_with_the_hole_eV": {"r²SCAN": -0.64, "LAK": -0.71, "HSE06": -0.65}}, {"line": "In 3d of atom 39", "is": "the nearest metal to an H on metal", "neighbours": "O at 2.09, 2.13, 2.16, 2.17 and 2.35 Å; H at 1.90 Å; nearest metal In at 3.05 Å", "from_the_defect_Å": 1.9, "in_the_perfect_film": "O at 2.08, 2.10, 2.11, 2.15 and 2.22 Å; nearest metal In at 3.18 Å", "moved_from_there_Å": 0.31, "initial-state_shift_in_r²SCAN_eV": -0.23, "of_which_the_change_from_the_perfect_film_eV": -0.33, "shift_with_the_hole_eV": {"r²SCAN": -0.34, "LAK": -0.37, "HSE06": -0.36}}], "other_atoms_within_4_Å": {"columns": "the atom (and its neighbours), its distance from the defect in Å, its initial-state shift in r²SCAN, and the change in that from the perfect film, in eV", "rows": ["In 7 (4 O and 1 H, was 4 O) 1.96 0.14 -0.41", "O 74 (In4) 2.53 -0.07 -0.67", "O 122 (In4) 2.64 -0.01 -0.18", "O 87 (In2Ga) 2.76 0.10 -0.18", "O 75 (In2Ga) 2.77 0.04 -0.37", "O 112 (In2Ga) 3.17 -0.40 -0.04", "In 18 (6 O) 3.21 0.15 -0.01", "O 154 (In3) 3.22 -0.38 -0.10", "In 13 (6 O) 3.36 -0.20 -0.26", "O 82 (In3) 3.36 -0.23 -0.02", "In 21 (6 O) 3.49 -0.19 -0.22", "O 100 (In3Ga) 3.62 0.14 -0.04", "O 90 (In2Ga) 3.64 0.04 -0.17", "In 53 (4 O) 3.72 0.05 -0.02", "Ga 68 (4 O) 3.76 -0.26 -0.07", "Ga 62 (4 O) 3.76 -0.24 0.02", "O 102 (In3, was In3Ga) 3.85 -0.41 -0.61", "O 165 (InGa2) 4.00 0.39 0.31"]}, "initial-state_shifts_in_r²SCAN_of_the_cell's_108_O": {"mean_change_from_the_perfect_film_of_the_12_within_4_Å_eV": -0.23, "greatest_eV": {"here": 0.89, "at_the_same_sites_in_the_perfect_film": 0.83}, "number_over_+0.8_eV": {"here": 2, "at_the_same_sites_in_the_perfect_film": 1}}, "rough_addition_to_the_shifts_beside_the_defect_if_it_were_alone,_with_no_background_or_free_carriers,_as_a_point_charge_in_the_film's_calculated_static_permittivity_eV": -0.17, "mean_seconds_for_one_hole_on_16_vCPUs,_with_the_last_two_starting_from_r²SCAN's_orbitals": {"the start in PBEsol": 266, "r²SCAN": 455, "LAK": 670, "HSE06": 2476}, "run_times": ["r²SCAN ground state, with core levels and field gradients, in VASP, 2 runs (180 to 181 atoms): 604 to 739 s each on 16 vCPUs (AMD EPYC, Intel Xeon).", "single points with a core hole in r²SCAN, then LAK, then HSE06, in VASP, 2 runs (181 atoms): 3,196 to 4,540 s each on 16 vCPUs (AMD EPYC, Intel Xeon).", "LAK ground state, with core levels and field gradients, in VASP (181 atoms): 730 s on 16 vCPUs (Intel Xeon).", "HSE06 ground state, with core levels and field gradients, in VASP (181 atoms): 2,543 s on 16 vCPUs (Intel Xeon)."]}